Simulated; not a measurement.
{"fragment": "AlHF2", "formula": "AlHF2", "face": "NiAl(110)", "about": "Part of a network of reactions for the thermal atomic layer deposition of NiAl on itself. The slab was cut from the crystal at rev-vdW-DF2's lattice (a = 2.881 Å), and is 6.2 Å thick, with its lowest 50% of atoms held and Al and Ni outermost. In rev-vdW-DF2 it had the lowest surface energy of 8 endings of 5 low-index faces that aren't polar, each in its smallest cell, at chemical potentials midway between those of the film's equilibria with its two neighbouring solids. In rev-vdW-DF2's tests of this slab with Cl, CO and an adatom, a finer k-mesh than the energies' moved an energy of adsorption by up to 0.02 eV (1.2%), a wider cell (where the site was the same) by 0.01 eV (1.1%), and more held layers by 0.04 eV (2.9%), where the percentages are of those energies' mean size.", "method": "Plane-wave PAW DFT. rev-vdW-DF2 made the structures and vibrations, from starts that learned potentials proposed, and r²SCAN+rVV10, optB88-vdW and RPBE are single points on those structures. optB88-vdW is close kin to rev-vdW-DF2, so their agreement shows little, and RPBE has no dispersion, so it binds large fragments too weakly. A star marks what is adsorbed. Each fragment is alone in its cell on a clean face, where a film that grows is crowded and rough. Energies are electronic, with no zero-point energy unless they say so. The slab is Al32Ni32, with its lowest 32 atoms held, in a cell of 0.94 nm² by 22.5 Å, with a dipole correction. Its k-mesh is 2×2 shifted for structures and 3×3 for energies, which are extrapolated from a Gaussian smearing of 0.2 eV. Each energy had a search for lower electronic states. rev-vdW-DF2's also tested for a magnet, and the other methods have spin only where it found one. Free molecules and solids were relaxed in rev-vdW-DF2 too, in cells and meshes of their own, and each method has one cutoff for them and the slab. Atoms count as bonded within 1.22 times the sum of their covalent radii plus 0.1 Å, and hollows of different stacking aren't told apart. Wavenumbers are with the slab held still, so by the reduced mass the stretch of a bond to one of its atoms is too low, by up to about half where that atom is much the lighter.", "search": "The learned potential PET-MAD relaxed 112 starts, which were made by docking it at random sites. It then tried 64 changes to the lowest. Another learned potential relaxed 144 more starts. DFT relaxed 3 of the proposed structures.", "known_errors": ["Against 9 binding energies of H, O and small molecules on Ru, Rh and Ir, derived from measurements, the mean absolute error was 0.33 eV (29% of the mean size) in rev-vdW-DF2, 0.49 (43%) in r²SCAN+rVV10, 0.33 (29%) in optB88-vdW and 0.29 (25%) in RPBE. In rev-vdW-DF2, all of them were too strong. RPBE's error is mostly that of NH₃ and two alkanes, which it binds too weakly or not at all. In rev-vdW-DF2, 7 differences between them of over 0.2 eV (0.61 on average) were 25% off, and 100% had the right sign. So rev-vdW-DF2 missed our pass mark (0.2 eV and 25%, with differences under 50% off and 85% right in sign). Trends between faces are barely tested. No measured case had a halogen, a precursor or a large ligand, or was on Mo or a compound.", "In all 26 whole reactions that were checked against tabulated enthalpies (of metal halides, carbonyls and RuO₄), all four methods put the way from the gaseous precursor to the film too far uphill, by a mean 1.6 to 1.9 eV a molecule (47% to 57% of the mean size). Their spread doesn't show this error, and how it's shared among the steps is unknown.", "A random 75 early fragments were searched again, about three times as hard and from another seed. In rev-vdW-DF2 that found a state over 0.1 eV lower (3% of a mean formation energy) in 6 of them, by at most 0.8 eV. The larger ones among them had had about 50 to 65 starts on PET-MAD, where later ones have 112."], "first_starts_that_became_something_else_on_PET-MAD": {"AlF2* + H*": 22}, "adsorption_energy_eV": {"reaction": "AlHF2(g) → AlHF2*", "rev-vdW-DF2": -1.9, "r²SCAN+rVV10": -2.33, "optB88-vdW": -1.85, "RPBE": -1.32, "range": "1.01 eV, 55% of their mean size (0.48 eV without RPBE)", "signs": "agree"}, "formation_energy_eV": {"reaction": "Al(solid) + 2 HF(g) → AlHF2* + 0.5 H2(g)", "rev-vdW-DF2": -4.11, "r²SCAN+rVV10": -4.5, "optB88-vdW": -4.34, "RPBE": -3.4, "range": "1.10 eV, 27% of their mean size (0.39 eV without RPBE)", "signs": "agree"}, "desorption": {"about": "Whole, by detailed balance with an ideal gas, assuming that every collision sticks with no barrier, on 15 sites a nm². It may react sooner. The adsorbate's atoms vibrate harmonically on a rigid slab, with imaginary modes and those under 50 cm⁻¹ raised to that, which understates the entropy of what is loosely bound.", "°C": [200, 300, 400], "rev-vdW-DF2_zero_point_change_on_adsorbing_eV": 0.03, "free_energy_of_adsorption_at_10_Pa_eV": {"rev-vdW-DF2": [-0.61, -0.35, -0.1], "r²SCAN+rVV10": [-1.04, -0.78, -0.53], "optB88-vdW": [-0.56, -0.3, -0.04], "RPBE": [-0.02, 0.23, 0.49]}, "log10_rate_constant_per_s": {"rev-vdW-DF2": [-2.5, 0.9, 3.2], "r²SCAN+rVV10": [-7.1, -2.9, 0.0], "optB88-vdW": [-1.9, 1.3, 3.6], "RPBE": [3.7, 6.0, 7.6], "range": [10.8, 8.9, 7.6], "range_without_RPBE": [5.2, 4.2, 3.6]}}, "in_rev-vdW-DF2": {"bonded": "Al to 2 Al and 2 Ni; F to 1 Al; H to 1 Ni", "bonds_to_the_slab_Å": {"Al1–Ni(s)": [2.41, 2.44], "Al1–Al(s)": [2.74, 2.92], "F3–Al(s)": [1.93], "H4–Ni(s)": [1.55]}, "own_bonds_Å": {"Al1–F2": 1.66, "Al1–F3": 1.8, "Al1–H4": 1.88}, "bader_charge_e": -0.08, "bader_charges_e": {"Al1": 2.18, "F2": -0.87, "F3": -0.95, "H4": -0.44}, "work_function_eV": {"clean": 4.89, "with_it": 5.42}, "d_band_centre_of_the_bonded_atoms_when_clean_eV": -1.53, "largest_move_of_a_slab_atom_Å": 0.18, "wavenumbers_cm-1": "79 91 139 176 199 224 319 391 526 820 855 1627", "poses_and_their_eV_above_it_on_the_structures_mesh": [["Al to 2 Al and 2 Ni; F to 1 Al; H to 1 Ni", 0.0], ["Al to 2 Al and 1 Ni; F to 1 Al (×2)", 0.21]], "structure_Å": "Al1 0.00 0.00 1.86; F2 0.70 -0.25 3.34; F3 -1.49 1.00 2.01; H4 -0.96 -1.57 1.49; Al(s) -1.76 1.16 0.11; Al(s) 1.76 -1.32 -0.06; Ni(s) 0.84 1.01 -0.17; Ni(s) -0.79 -1.32 -0.03"}, "run_times": ["a search for a fragment's poses with the learned potential PET-MAD (68 atoms): 471 s on 16 vCPUs (AMD EPYC).", "relaxations with a learned potential, and not DFT (68 atoms): 17 s on one shared H100.", "rev-vdW-DF2 relaxation of a slab, 4 runs (64 to 68 atoms): 23 to 110 s each on 16 vCPUs (AMD EPYC).", "rev-vdW-DF2 single point on a slab, with a search for lower electronic states, 3 runs (64 to 68 atoms): 11 to 224 s each on 16 vCPUs (AMD EPYC).", "r²SCAN+rVV10 single point on a slab, with a search for lower electronic states, 2 runs (64 to 68 atoms): 71 to 116 s each on 16 vCPUs (AMD EPYC).", "optB88-vdW single point on a slab, with a search for lower electronic states, 2 runs (64 to 68 atoms): 18 to 50 s each on 16 vCPUs (AMD EPYC).", "RPBE single point on a slab, with a search for lower electronic states, 2 runs (64 to 68 atoms): 17 to 38 s each on 16 vCPUs (AMD EPYC).", "rev-vdW-DF2 force constants of an adsorbate by finite differences in the DFT code (68 atoms): 273 s on 16 vCPUs (AMD EPYC)."]}